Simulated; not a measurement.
{"guest": "N", "face": "γ-TiAl(110)", "about": "N in place of Al, from the face inwards. That bears on whether it gathers at the face of a growing film of TiAl, or is buried in it. The face was cut from the crystal with a = 2.81, c = 4.06 Å, with Al outermost. Its indices are those of the usual four-atom cell, whose a is √2 times that one. In r²SCAN+rVV10 a thinner clean slab has a lower magnetic state, which isn't used.", "method": "Plane-wave PAW DFT in VASP 6.6.1, with its usual datasets at 450 eV. rev-vdW-DF2 made the structures, from the proposals of the learned potential PET-MAD. RPBE, BEEF-vdW and r²SCAN+rVV10 are single points on those, with all lengths scaled to each one's own lattice. The face is an ideal one, in a small cell with no other defect, and energies are electronic unless they say otherwise. The slab is Al30Ti24, 11.2 Å thick with its lowest 18 atoms held, in a cell of 0.68 nm² by 24.7 Å. Its k-mesh is 3×3 for structures and 4×4 shifted for energies, which are extrapolated from a Gaussian smearing of 0.2 eV, and have a dipole correction. The slab's runs have no spin, and each state was tested for a magnet from one start in rev-vdW-DF2. Against rev-vdW-DF2's, lengths are +1.2% in RPBE, +0.4% in BEEF-vdW, +0.0% in r²SCAN+rVV10. The guest is counted from NH3 less 3/2 H2, in the gas, and the atom that it replaces from solid Al, which needn't be in equilibrium with this compound.", "search": "One Al atom was replaced in each of 3 of its planes. At each site, PET-MAD relaxed 32 starts up to 1.5 Å off the site, and DFT the lowest one or two that stayed within 2.4 Å of it and left the other atoms on theirs. Any structure in which whole planes of the film had slid was set aside, even if lower, since these values are for the unfaulted film. The guest may be lower between the atoms, on top of the face, or where a neighbour has filled the site, none of which is sought here, and nor is any barrier.", "known_errors": ["Our check against measurements, mostly quoted ones, had only lone atoms in pure metals, with no halogen and only two on a lattice site. It added the interstitials' zero-point energies. For the deepest H's energy against the enthalpy of solution in the bulk, in 14 cases (H), rev-vdW-DF2 was off by a mean 0.11 eV (24% of their mean size), and by 21% in the changes between them, which met our mark. The first figure is 42% in RPBE, 52% in BEEF-vdW and 23% in r²SCAN+rVV10. For the face's state against the deepest, beside the enthalpy of segregation, in 15 cases (C, S, Si and H), rev-vdW-DF2 was off by a mean 0.29 eV (23% of their mean size), and by 56% in the changes between them, which missed our mark. The first figure is 25% in RPBE, 25% in BEEF-vdW and 30% in r²SCAN+rVV10. Those on a lattice site were off by 0.70 eV (50%) and 0.75 eV (79%), against measurements that we had marked beforehand as weak.", "In random samples, the differences between a case's states and tops moved by a mean 0.01 eV (1% of their mean size) and at most 0.10 eV, in 174 cases, with two more k-points each way in rev-vdW-DF2. Lone atoms' formation energies then moved by a mean 0.01 eV (1% of their mean size) and at most 0.14 eV, in 171 cases. The Bader charges' grid wasn't tested.", "Our DFT code, a second code with its own datasets, differed on the energies between states and tops by a mean 0.02 eV (1% of their mean size) and at most 0.14 eV, in 122 cases, and in r²SCAN+rVV10 by a mean 0.02 eV (1% of their mean size) and at most 0.15 eV, in 122 cases. It didn't repeat the formation energies.", "On lattice sites, a larger slab moved those differences in rev-vdW-DF2 by a mean 0.11 eV (13% of their mean size) and at most 0.53 eV, in 18 cases, and the formation energies by a mean 0.09 eV (5% of their mean size) and at most 0.59 eV, in 20 cases.", "Between the atoms, a larger slab moved those differences in rev-vdW-DF2 by a mean 0.08 eV (4% of their mean size) and at most 0.37 eV, in 9 cases, and the formation energies by a mean 0.05 eV (4% of their mean size) and at most 0.20 eV, in 9 cases.", "With three times the starts, on the same potential, 1 of 119 states and 1 of 15 tops were new or over 0.05 eV lower."], "sites": [{"site_under_the_outermost_atoms_Å": 0.0, "the_guest_lies": "beside or over the vacancy, rather than in it", "formation_energy_eV": {"rev-vdW-DF2": 0.32, "RPBE": 0.83, "BEEF-vdW": 0.55, "r²SCAN+rVV10": 0.55, "range": "0.51 eV, 91% of their mean size", "signs": "agree"}, "energy_over_that_at_5.5_Å_eV": {"rev-vdW-DF2": -0.37, "RPBE": -0.36, "BEEF-vdW": -0.54, "r²SCAN+rVV10": -0.42, "range": "0.18 eV, 43% of their mean size", "signs": "agree"}, "in_rev-vdW-DF2": {"move_off_the_site_Å": 0.99, "height_over_the_clean_face's_outermost_atoms_Å": -0.99, "nearest_neighbours_Å": {"Al": [1.97], "Ti": [2.13, 2.13, 2.15, 2.16]}, "bader_charge_e": -1.81, "largest_move_of_a_film_atom_Å": 0.39, "it_and_its_neighbours_Å": "N 0.00 0.00 -0.99; Al 0.00 0.00 -2.96; Ti 2.01 -0.68 -1.20; Ti -2.01 0.68 -1.20; Ti -1.18 -1.79 -1.22; Ti 1.18 1.79 -1.23"}}, {"site_under_the_outermost_atoms_Å": 2.7, "the_guest_lies": "beside or over the vacancy, rather than in it", "formation_energy_eV": {"rev-vdW-DF2": 0.54, "RPBE": 1.06, "BEEF-vdW": 0.95, "r²SCAN+rVV10": 0.84, "range": "0.52 eV, 61% of their mean size", "signs": "agree"}, "energy_over_that_at_5.5_Å_eV": {"rev-vdW-DF2": -0.14, "RPBE": -0.13, "BEEF-vdW": -0.14, "r²SCAN+rVV10": -0.13, "range": "0.01 eV, 7% of their mean size", "signs": "agree"}, "in_rev-vdW-DF2": {"move_off_the_site_Å": 2.13, "height_over_the_clean_face's_outermost_atoms_Å": -2.71, "nearest_neighbours_Å": {"Al": [2.0], "Ti": [2.01, 2.01, 2.02, 2.02]}, "bader_charge_e": -1.89, "largest_move_of_a_film_atom_Å": 0.11, "it_and_its_neighbours_Å": "N 0.00 0.00 -2.71; Al 1.89 0.66 -2.73; Ti 0.39 -1.35 -1.27; Ti -0.53 1.29 -1.26; Ti 0.36 -1.37 -4.16; Ti -0.57 1.30 -4.16"}}, {"site_under_the_outermost_atoms_Å": 5.5, "the_guest_lies": "beside or over the vacancy, rather than in it", "formation_energy_eV": {"rev-vdW-DF2": 0.68, "RPBE": 1.19, "BEEF-vdW": 1.09, "r²SCAN+rVV10": 0.97, "range": "0.51 eV, 52% of their mean size", "signs": "agree"}, "in_rev-vdW-DF2": {"move_off_the_site_Å": 2.16, "height_over_the_clean_face's_outermost_atoms_Å": -5.52, "nearest_neighbours_Å": {"Al": [1.97], "Ti": [2.01, 2.01, 2.01, 2.01]}, "bader_charge_e": -1.91, "largest_move_of_a_film_atom_Å": 0.07, "it_and_its_neighbours_Å": "N 0.00 0.00 -5.52; Al 1.86 0.64 -5.53; Ti 0.30 -1.40 -4.11; Ti 0.30 -1.40 -6.94; Ti -0.63 1.29 -6.94; Ti -0.62 1.29 -4.11"}}], "doubts": ["Some of these results are doubtful; see the notes after them."], "notes_on_the_results": {"doubts": ["The state at 2.7 Å isn't the lowest that was found. A structure with one of the film's atoms moved by over 1.5 Å lies 0.65 eV lower, in rev-vdW-DF2 on the structures' mesh, and such structures weren't sought for themselves."]}, "run_times": ["rev-vdW-DF2 single points on a crystal at several volumes in VASP, 2 runs (1 to 2 atoms): 267 to 364 s each on 16 vCPUs (AMD EPYC, Intel Xeon).", "RPBE single points on a crystal at several volumes in VASP, 2 runs (1 to 2 atoms): 19 to 44 s each on 16 vCPUs (AMD EPYC).", "BEEF-vdW single points on a crystal at several volumes in VASP, 2 runs (1 to 2 atoms): 256 to 347 s each on 16 vCPUs (AMD EPYC, Intel Xeon).", "r²SCAN+rVV10 single points on a crystal at several volumes in VASP, 2 runs (1 to 2 atoms): 100 to 143 s each on 16 vCPUs (AMD EPYC).", "a search with the learned potential PET-MAD, 4 runs (54 atoms): 40 to 63 s each on 16 vCPUs (AMD EPYC).", "rev-vdW-DF2 relaxation of a slab in VASP, with the learned potential PET-MAD choosing the steps, 7 runs (54 atoms): 562 to 999 s each on 16 vCPUs (AMD EPYC, Intel Xeon).", "rev-vdW-DF2 single point on a slab in VASP, with Bader's charges by critic2, 4 runs (54 atoms): 421 to 667 s each on 16 vCPUs (AMD EPYC, Intel Xeon).", "RPBE, BEEF-vdW and r²SCAN+rVV10 single points on a slab in VASP, 4 runs (54 atoms): 2,292 to 2,533 s each on 16 vCPUs (AMD EPYC, Intel Xeon).", "rev-vdW-DF2 test for spin in VASP, 4 runs (54 atoms): 1,153 to 1,868 s each on 16 vCPUs (AMD EPYC).", "rev-vdW-DF2 relaxation of a molecule, and its single points in four functionals, in VASP, 2 runs (2 to 4 atoms): 132 to 197 s each on 16 vCPUs (AMD EPYC, Intel Xeon)."]}